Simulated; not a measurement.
{"material": "amorphous Hf₉₅Zr₅ oxide", "nominal_atomic_percent": {"Hf": 31.67, "O": 66.67, "Zr": 1.67}, "how_its_cells_were_made": "The learned potential PET-MAD-S 1.6 cooled 6 melts of about 99 atoms (starting temperature 4200 to 4500 K) at 93 to 290 K/ps, with its pressure corrected to DFT's, to 45% of their starting temperature, and then to 300 K in a few ps. VASP, in r²SCAN+rVV10 without spin, then relaxed each glass's atoms and volume at 0 K. Springs kept the hot anions from pairing. So fast a quench leaves more disorder than a real glass has, and the composition may really crystallise or unmix.", "cell": "Number 4 of 6. One cell's values scatter about the glass's.", "atoms_in_the_cell": {"Hf": 31, "O": 66, "Zr": 2}, "structure": {"method": "A learned potential's quench, last relaxed in r²SCAN+rVV10 by our DFT code.", "cubic_cell_side_angstrom": 10.588, "positions_angstrom": {"Hf": [[0.52, 6.43, 6.39], [3.58, 0.76, 2.34], [8.68, 1.52, 5.37], [0.21, 6.39, 9.62], [0.24, 2.95, 7.83], [8.37, 8.39, 7.78], [5.26, 2.63, 7.86], [8.46, 8.79, 0.98], [3.07, 6.71, 1.07], [3.14, 8.21, 4.62], [0.41, 10.14, 6.75], [5.34, 8.71, 2.17], [6.37, 5.92, 2.94], [0.64, 8.21, 2.33], [3.12, 4.96, 5.61], [0.95, 9.99, 10.23], [10.43, 1.28, 2.66], [5.4, 2.95, 4.51], [8.07, 4.34, 8.05], [8.57, 0.96, 9.04], [3.21, 4.91, 8.92], [8.55, 3.9, 0.66], [6.11, 6.26, 6.24], [7.13, 1.11, 1.96], [3.3, 7.89, 7.74], [1.5, 2.23, 5.05], [8.93, 4.47, 4.34], [4.21, 10.01, 9.89], [1.96, 2.63, 0.18], [5.67, 10.19, 6.85], [4.97, 3.73, 0.87]], "O": [[2.23, 6.77, 9.66], [8.05, 0.1, 0.27], [4.08, 9.67, 3.41], [7.23, 4.9, 9.97], [3.27, 3.12, 4.59], [2.0, 6.4, 4.82], [1.5, 3.8, 9.13], [7.43, 10.2, 8.08], [8.65, 0.53, 3.5], [2.18, 8.73, 1.04], [5.59, 4.07, 2.76], [7.1, 9.67, 2.43], [5.05, 8.77, 8.43], [3.94, 9.39, 6.17], [8.81, 2.23, 1.76], [9.58, 1.22, 7.24], [7.44, 2.87, 4.45], [6.3, 7.82, 3.88], [4.66, 8.13, 0.27], [9.22, 8.25, 2.88], [5.03, 5.01, 4.88], [10.04, 9.86, 8.67], [6.31, 4.32, 7.04], [4.1, 7.12, 2.87], [7.38, 5.73, 4.79], [10.3, 8.08, 0.17], [0.63, 1.35, 9.59], [3.76, 3.89, 7.23], [1.53, 1.41, 6.89], [9.91, 6.02, 4.93], [8.14, 4.92, 2.45], [7.19, 0.11, 5.45], [0.61, 2.75, 1.47], [7.52, 6.41, 7.83], [7.78, 8.11, 9.76], [1.38, 6.43, 2.0], [1.48, 8.93, 3.9], [2.96, 4.71, 0.43], [6.85, 8.31, 6.3], [10.18, 7.43, 7.99], [1.59, 8.39, 6.53], [7.2, 2.32, 8.29], [10.53, 10.21, 1.47], [2.67, 0.6, 0.35], [5.4, 1.46, 3.13], [2.45, 9.45, 8.91], [9.23, 3.02, 9.36], [10.15, 5.05, 7.98], [0.04, 0.6, 5.01], [6.64, 2.62, 0.65], [5.14, 10.55, 1.05], [9.89, 5.26, 0.27], [4.3, 3.19, 9.57], [9.39, 9.05, 6.01], [4.72, 6.25, 8.61], [5.21, 1.61, 6.11], [1.17, 3.97, 6.11], [2.26, 5.97, 7.39], [4.19, 6.93, 6.09], [4.89, 0.7, 8.53], [10.25, 2.85, 4.13], [6.96, 7.34, 1.4], [1.86, 1.16, 3.29], [3.52, 2.61, 1.6], [9.0, 3.47, 6.37], [5.19, 5.74, 0.88]], "Zr": [[6.23, 6.77, 9.94], [7.93, 9.04, 4.4]]}}, "density": {"method": "The volume that VASP's r²SCAN+rVV10 gave after the learned potential's quench.", "known_error": "It was 4% from the measured density (root mean square) in 45 oxide glasses and dense films.", "g_per_cm3": 9.47}, "thermal_conductivity": {"method": "Calculated by the harmonic theory of Allen and Feldman, in r²SCAN+rVV10 without spin, by our plane-wave PAW DFT code. That relaxed the cell's atoms again at its volume, to 0.003 eV/Å, and found its force constants by perturbation theory, at 500 eV and Γ. They were interpolated to 4×4×4 wavevectors, with the long-ranged forces of the Born charges. A mode's diffusivity sums its couplings to the others by the heat flux, and we gave that sum's delta function a Gaussian's standard deviation of 1.2 meV, which is four spacings of the lower half of the modes. The modes have Bose–Einstein statistics, and the structure is frozen at every temperature. Anharmonicity, the long free paths of sound waves, any electrons' heat and a film's interfaces are left out.", "known_error": "It usually reads low, and it failed its check on films. For about 55 bulk oxide glasses at room temperature, it gave a median 0.8 of the measured value, and 0.65 to 1.1 for eight in ten. About a quarter of those were measured as diffusivities, which we multiplied by our own heat capacities. For 19 oxide and nitride films the median was 0.8 too, but that range was 0.5 to 1.6, and it predicted the changes between one laboratory's films no better than assuming none. In–Zn and In–Ga–Zn oxides read 0.45 to 0.75, and no oxide of Hf or Zr could be checked. Other temperatures are nearly unchecked, and the cold values can be much lower still, as Si₃N₄'s was at 100 K.", "at_300_k_w_per_m_k": 0.898, "along_x_y_and_z_at_300_k_w_per_m_k": [0.876, 0.926, 0.892], "by_temperature_w_per_m_k": {"100 K": 0.419, "150 K": 0.592, "200 K": 0.727, "250 K": 0.827, "300 K": 0.898, "400 K": 0.988, "500 K": 1.04, "600 K": 1.07}}, "dielectric_response": {"method": "Perturbation theory in r²SCAN+rVV10 by our DFT code, on a shifted 2×2×2 mesh, with the ions' part from the harmonic modes at Γ. One soft mode can dominate that part in a cell.", "known_error": "These weren't themselves checked against measurements. In 356 oxide cells both constants were a median 2% above those of a method in VASP, whose static constant erred by about 25% against measured oxides. That one was 1.6 to 1.8 times too high for five of nine films with much La or Zr, and only 0.4 to 0.6 of the four highest measured constants, those of Nb₂O₅, SrTa₂O₆, LaLuO₃ and a bismuth borate.", "electronic_dielectric_constant": 4.52, "static_dielectric_constant": 21.5, "mean_born_charges_e": {"Hf": 5.02, "O": -2.51, "Zr": 5.18}}, "notes_on_the_results": {"remarks": ["1 of the 6 melts showed Bragg peaks at first, and ended amorphous only when cooled again, faster."]}, "run_times": ["r²SCAN+rVV10 relaxation, perturbation theory with a field and Allen–Feldman sums in our DFT code (99 atoms): 1,053 s on 16 vCPUs (AMD EPYC)."]}